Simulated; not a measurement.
{"formula": "LaAg2Si2", "space_group": "I4/mmm", "property": "electric field gradients and quadrupole couplings", "method": {"name": "r²SCAN", "program": "dft", "known_error": "In our tests on 74 crystals, 83 quadrupole couplings of various elements lay typically 10% from the measured ones, and within 25% four times in five, though small ones can be far off."}, "notes": ["The gradients are for atoms at rest. Vzz is the tensor's principal value of largest size. A coupling is the size of eQVzz/h, for the isotope's tabulated quadrupole moment Q (Stone, IAEA, INDC(NDS)-0833, 2021)."], "caution": "Some of these results are doubtful; see the notes after them.", "values": {"sites": {"La": {"Vzz_1e21_V_per_m2": 3.9, "asymmetry": 0.0, "Vzz_axis": "along c", "isotope": "139La", "quadrupole_coupling_size_MHz": 19.4, "highest_NQR_line_MHz": 4.16}, "Ag": {"Vzz_1e21_V_per_m2": -3.89, "asymmetry": 0.0}, "Si": {"Vzz_1e21_V_per_m2": 1.25, "asymmetry": 0.0}}}, "structure": {"cell": {"a": 4.312, "c": 10.633}, "sites": [["La", "2a", 0, 0, 0], ["Ag", "4d", 0, 0.5, 0.25], ["Si", "4e", 0, 0, 0.3899]], "relaxed_in": "r²SCAN", "starting_structure": "a measured one from the Crystallography Open Database"}, "ground_state": {"method": "r²SCAN", "program": "dft", "energy_above_hull_meV_per_atom": 0, "magnetic_order": "none"}, "notes_on_the_results": {"notes": ["At Ag and Si, a coarser mesh of k-points may change the gradient by up to a quarter, or by 0.04 × 10²¹ V/m² where it is small."]}, "run_times": {"this_property": ["r²SCAN single point with electric field gradients, 2 runs (5 atoms): 12 s (1,944 k-points) and 14 s (4,000 k-points) on 4 vCPUs."]}}